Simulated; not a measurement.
{"formula": "LaPu2I6", "space_group": "C2/m", "property": "magnetic ground state among collinear orders", "method": {"name": "r²SCAN+rVV10", "program": "dft", "known_error": "On compounds of Ce, Yb and the actinides in our tests, it told rightly whether a magnet has a net moment or is an antiferromagnet in 29 of 41, and gave moments to 30 of 43 that have no magnetic order."}, "notes": ["The moments are spins alone, and a site's is that within a sphere whose radius is about 0.4 of its atom's shortest bond.", "A label such as I2 counts that element's sites, in the structure's order.", "The values with spin–orbit coupling rest on a further run, with no atom moved and the spins started along c. All the others leave it out. A small change in an actinide's spin doesn't show that the coupling matters little.", "The polarisation is averaged over about 0.1 eV.", "A partly filled 5f shell has several states in r²SCAN, and a calculation can end in one that is up to 0.1 eV per atom above the lowest, with another gap and another ranking of the magnetic orders. In our tests, r²SCAN's volumes for metals with moments on plutonium ran from 6% too small to 10% too large.", "The moments on plutonium are the spins alone, without the orbital moment, which opposes the spin and is usually as large or larger. The real moments on plutonium, and their order, may be quite different, and in many such metals they vanish. With five 5f electrons plutonium's real moment is about 1 μB at most, and with six it is zero, so a larger spin here doesn't mean a larger real moment.", "DFT can miss strong correlation in the 5f bands of plutonium, so the real states at the Fermi level may be quite different.", "Without a U, r²SCAN+rVV10 can turn an insulating oxide or halide with moments into a metal.", "r²SCAN+rVV10 can give a metal moments that are too large, or that the real one lacks, and can choose the wrong order."], "caution": "Some of these results are doubtful; see the notes after them.", "structure": {"cell": {"a": 16.849, "b": 4.172, "c": 10.533, "beta": 107.76}, "sites": [["La", "2a", 0, 0, 0], ["Pu", "4i", 0.3169, 0, 0.6396], ["I", "4i", 0.0309, 0, 0.3148], ["I", "4i", 0.3215, 0, 0.3426], ["I", "4i", 0.3491, 0, 0.9645]], "relaxed_in": "r²SCAN+rVV10", "starting_structure": "a calculated one from the Alexandria database"}, "values": {"magnetic_order": "ferromagnetic", "kind_of_order_is_decided_in_this_method": false, "net_moment_μB_per_formula_unit": 12.17, "magnetisation_T": 0.4, "site_moments_μB": {"La": -0.08, "Pu": 5.46, "I2": -0.03}, "spin_polarisation_at_fermi_level_percent": 86, "with_spin_orbit": {"sizes_of_spin_moments_μB": {"Pu": 5.27}, "net_spin_moment_μB_per_formula_unit": 12.13}, "without_it_on_the_same_k_points": {"sizes_of_spin_moments_μB": {"Pu": 5.46}, "net_spin_moment_μB_per_formula_unit": 12.4}, "list_of_orders": [{"order": "parallel spins", "energy_meV_per_magnetic_atom": 0}, {"order": "spins opposed in none of the Pu–Pu pairs at 3.76 Å, all at 7.59 Å and none at 8.15 Å", "energy_meV_per_magnetic_atom": 1.6}, {"order": "spins opposed in none of the Pu–Pu pairs at 3.76 Å, none at 7.59 Å and all at 8.15 Å", "energy_meV_per_magnetic_atom": 10.4}, {"order": "spins opposed in none of the Pu–Pu pairs at 3.76 Å, all at 7.59 Å and all at 8.15 Å", "energy_meV_per_magnetic_atom": 12.4}, {"order": "spins opposed in all of the Pu–Pu pairs at 3.76 Å, all at 7.59 Å and none at 8.15 Å", "energy_meV_per_magnetic_atom": 197}]}, "ground_state": {"method": "r²SCAN+rVV10", "program": "dft", "energy_above_hull_meV_per_atom": 46}, "notes_on_the_results": {"notes": ["By their coarse meshes of k-points, the list's energies can be several meV off.", "The crystal's relaxation moved far from the starting structure.", "The magnetic order is undecided, since the lowest states are too close to rank with confidence. One of them has opposed spins and no net moment, and the values are for another.", "This is the lowest state found from 14 collinear starts. The list's distances and energies, per Pu, are from rougher runs with fewer k-points, on the structure relaxed from parallel spins. With the two compared states relaxed and with the full k-points, the best other state lies 1.3 meV per Pu higher. The list leaves out further states, from +90 up."]}}